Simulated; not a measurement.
{"series": "The cleavage of FeB-type TiSi", "what_changes": "the plane", "about": "These values are gathered from the members' own records, and the series may have further members that aren't given here. A pair of members is compared in the methods that have both. The methods disagree on it if two put it in opposite orders, each by more than any stated margin, and it's otherwise too close to tell if one is within that margin. Signs are counted likewise. A percentage is null where the mean size is within the margin. Agreement between methods doesn't show that they're right.", "quantities": [{"quantity": "the lowest relaxed work of separation, in J/m²", "methods_and_checks": ["The work of separation is the energy to part the crystal at a cut, per unit area, and so is the sum of the two new faces' energies. The rigid one moves the two sides apart with no atom relaxed, and the traction is its slope with the opening. r²SCAN relaxed a member in VASP 6.6.1 (a patched build), and any other functional is a single point on its structures, strained to its own lattice but for HSE06 and r²SCAN+rVV10. The main method missed its check against published measurements, most of them taken from abstracts or at second hand: Griffith's toughness was off by 64% (1.3 MPa√m) at the median of 12 measured planes of metallic crystals, and too low in 9, as plastic flow adds to the real one, and the order was right in 60% of the pairs whose measurements differ by over 30%. The plane of lowest toughness was one that is seen to cleave most readily in 36 of 47 crystals."], "members": [{"member": "(1 0 0)", "note": "r²SCAN gave the host's atoms at the faces moments of up to 0.82 μB, though the crystal isn't a magnet. It tends to overstate metals' magnetism. From either of two starts, a single point for PBEsol's value kept under half the moments of the state that it repeats, so it may be another magnetic state's.", "r2SCAN": 4.75, "PBEsol": 5.19, "RPBE": 4.14, "r2SCAN+rVV10": 5.25}, {"member": "(0 0 1)", "r2SCAN": 4.02, "PBEsol": 4.34, "RPBE": 3.47, "r2SCAN+rVV10": 4.48}, {"member": "(1 0 1)", "note": "r²SCAN gave the host's atoms at the faces moments of up to 1.08 μB, though the crystal isn't a magnet. It tends to overstate metals' magnetism. ", "r2SCAN": 4.59, "PBEsol": 4.92, "RPBE": 3.97, "r2SCAN+rVV10": 5.06}, {"member": "(0 1 0)", "note": "No wider cell was searched.", "r2SCAN": 4.03, "PBEsol": 4.39, "RPBE": 3.47, "r2SCAN+rVV10": 4.48}, {"member": "(1 1 0)", "note": "No wider cell was searched.", "r2SCAN": 3.83, "PBEsol": 4.22, "RPBE": 3.3, "r2SCAN+rVV10": 4.3}, {"member": "(0 1 1)", "note": "No wider cell was searched. From either of two starts, a single point for PBEsol's value kept under half the moments of the state that it repeats, so it may be another magnetic state's. From either of two starts, a single point for RPBE's value kept under half the moments of the state that it repeats, so it may be another magnetic state's. r²SCAN gave the host's atoms at the faces moments of up to 0.49 μB, though the crystal isn't a magnet. It tends to overstate metals' magnetism.", "r2SCAN": 4.35, "PBEsol": 4.8, "RPBE": 3.83, "r2SCAN+rVV10": 4.81}], "agreement": {"margin": 0.03, "all methods": {"on_each_member's_sign": {"agree": 6, "disagree": 0}, "on_each_pair's_order": {"agree": 14, "disagree": 0, "too_close_to_tell": 1}}, "PBEsol against r2SCAN": {"on_each_member's_sign": {"agree": 6, "disagree": 0}, "on_each_pair's_order": {"agree": 14, "disagree": 0, "too_close_to_tell": 1}, "mean_difference": 0.382, "mean_absolute_difference_as_percent_of_the_mean_size": 9.0, "mean_absolute_difference_in_changes_between_members_as_percent_of_their_mean_size": 15.2}, "RPBE against r2SCAN": {"on_each_member's_sign": {"agree": 6, "disagree": 0}, "on_each_pair's_order": {"agree": 14, "disagree": 0, "too_close_to_tell": 1}, "mean_difference": -0.565, "mean_absolute_difference_as_percent_of_the_mean_size": 13.3, "mean_absolute_difference_in_changes_between_members_as_percent_of_their_mean_size": 11.3}, "r2SCAN+rVV10 against r2SCAN": {"on_each_member's_sign": {"agree": 6, "disagree": 0}, "on_each_pair's_order": {"agree": 14, "disagree": 0, "too_close_to_tell": 1}, "mean_difference": 0.468, "mean_absolute_difference_as_percent_of_the_mean_size": 11.0, "mean_absolute_difference_in_changes_between_members_as_percent_of_their_mean_size": 4.4}}}, {"quantity": "the rigid work of separation, in J/m²", "methods_and_checks": ["The work of separation is the energy to part the crystal at a cut, per unit area, and so is the sum of the two new faces' energies. The rigid one moves the two sides apart with no atom relaxed, and the traction is its slope with the opening. r²SCAN relaxed a member in VASP 6.6.1 (a patched build), and any other functional is a single point on its structures, strained to its own lattice but for HSE06 and r²SCAN+rVV10. The main method missed its check against published measurements, most of them taken from abstracts or at second hand: Griffith's toughness was off by 64% (1.3 MPa√m) at the median of 12 measured planes of metallic crystals, and too low in 9, as plastic flow adds to the real one, and the order was right in 60% of the pairs whose measurements differ by over 30%. The plane of lowest toughness was one that is seen to cleave most readily in 36 of 47 crystals."], "members": [{"member": "(1 0 0)", "note": "r²SCAN gave the host's atoms at the faces moments of up to 0.82 μB, though the crystal isn't a magnet. It tends to overstate metals' magnetism. From either of two starts, a single point for PBEsol's value kept under half the moments of the state that it repeats, so it may be another magnetic state's.", "r2SCAN": 5.43, "PBEsol": 5.85, "RPBE": 4.88, "r2SCAN+rVV10": 5.89}, {"member": "(0 0 1)", "r2SCAN": 4.4, "PBEsol": 4.72, "RPBE": 3.84, "r2SCAN+rVV10": 4.87}, {"member": "(1 0 1)", "note": "r²SCAN gave the host's atoms at the faces moments of up to 1.08 μB, though the crystal isn't a magnet. It tends to overstate metals' magnetism. ", "r2SCAN": 5.17, "PBEsol": 5.6, "RPBE": 4.64, "r2SCAN+rVV10": 5.64}, {"member": "(0 1 0)", "note": "No wider cell was searched.", "r2SCAN": 4.45, "PBEsol": 4.73, "RPBE": 3.85, "r2SCAN+rVV10": 4.9}, {"member": "(1 1 0)", "note": "No wider cell was searched.", "r2SCAN": 4.28, "PBEsol": 4.64, "RPBE": 3.72, "r2SCAN+rVV10": 4.74}, {"member": "(0 1 1)", "note": "No wider cell was searched. From either of two starts, a single point for PBEsol's value kept under half the moments of the state that it repeats, so it may be another magnetic state's. From either of two starts, a single point for RPBE's value kept under half the moments of the state that it repeats, so it may be another magnetic state's. r²SCAN gave the host's atoms at the faces moments of up to 0.49 μB, though the crystal isn't a magnet. It tends to overstate metals' magnetism.", "r2SCAN": 4.51, "PBEsol": 4.93, "RPBE": 3.98, "r2SCAN+rVV10": 4.97}], "agreement": {"margin": 0.03, "all methods": {"on_each_member's_sign": {"agree": 6, "disagree": 0}, "on_each_pair's_order": {"agree": 14, "disagree": 0, "too_close_to_tell": 1}}, "PBEsol against r2SCAN": {"on_each_member's_sign": {"agree": 6, "disagree": 0}, "on_each_pair's_order": {"agree": 14, "disagree": 0, "too_close_to_tell": 1}, "mean_difference": 0.372, "mean_absolute_difference_as_percent_of_the_mean_size": 7.9, "mean_absolute_difference_in_changes_between_members_as_percent_of_their_mean_size": 13.7}, "RPBE against r2SCAN": {"on_each_member's_sign": {"agree": 6, "disagree": 0}, "on_each_pair's_order": {"agree": 14, "disagree": 0, "too_close_to_tell": 1}, "mean_difference": -0.555, "mean_absolute_difference_as_percent_of_the_mean_size": 11.8, "mean_absolute_difference_in_changes_between_members_as_percent_of_their_mean_size": 5.5}, "r2SCAN+rVV10 against r2SCAN": {"on_each_member's_sign": {"agree": 6, "disagree": 0}, "on_each_pair's_order": {"agree": 14, "disagree": 0, "too_close_to_tell": 1}, "mean_difference": 0.462, "mean_absolute_difference_as_percent_of_the_mean_size": 9.8, "mean_absolute_difference_in_changes_between_members_as_percent_of_their_mean_size": 1.6}}}, {"quantity": "the peak of the rigid traction, in GPa", "methods_and_checks": ["The work of separation is the energy to part the crystal at a cut, per unit area, and so is the sum of the two new faces' energies. The rigid one moves the two sides apart with no atom relaxed, and the traction is its slope with the opening. r²SCAN relaxed a member in VASP 6.6.1 (a patched build), and any other functional is a single point on its structures, strained to its own lattice but for HSE06 and r²SCAN+rVV10. The main method missed its check against published measurements, most of them taken from abstracts or at second hand: Griffith's toughness was off by 64% (1.3 MPa√m) at the median of 12 measured planes of metallic crystals, and too low in 9, as plastic flow adds to the real one, and the order was right in 60% of the pairs whose measurements differ by over 30%. The plane of lowest toughness was one that is seen to cleave most readily in 36 of 47 crystals."], "members": [{"member": "(1 0 0)", "note": "r²SCAN gave the host's atoms at the faces moments of up to 0.82 μB, though the crystal isn't a magnet. It tends to overstate metals' magnetism. From either of two starts, a single point for PBEsol's value kept under half the moments of the state that it repeats, so it may be another magnetic state's.", "r2SCAN": 31.2, "PBEsol": 32.5, "RPBE": 27.9, "r2SCAN+rVV10": 32.2}, {"member": "(0 0 1)", "r2SCAN": 33.1, "PBEsol": 33.7, "RPBE": 29.4, "r2SCAN+rVV10": 34.0}, {"member": "(1 0 1)", "note": "r²SCAN gave the host's atoms at the faces moments of up to 1.08 μB, though the crystal isn't a magnet. It tends to overstate metals' magnetism. ", "r2SCAN": 31.8, "PBEsol": 32.8, "RPBE": 28.3, "r2SCAN+rVV10": 32.8}, {"member": "(0 1 0)", "note": "No wider cell was searched.", "r2SCAN": 33.7, "PBEsol": 34.4, "RPBE": 29.8, "r2SCAN+rVV10": 34.6}, {"member": "(1 1 0)", "note": "No wider cell was searched.", "r2SCAN": 30.6, "PBEsol": 31.8, "RPBE": 27.3, "r2SCAN+rVV10": 31.6}, {"member": "(0 1 1)", "note": "No wider cell was searched. From either of two starts, a single point for PBEsol's value kept under half the moments of the state that it repeats, so it may be another magnetic state's. From either of two starts, a single point for RPBE's value kept under half the moments of the state that it repeats, so it may be another magnetic state's. r²SCAN gave the host's atoms at the faces moments of up to 0.49 μB, though the crystal isn't a magnet. It tends to overstate metals' magnetism.", "r2SCAN": 33.2, "PBEsol": 34.3, "RPBE": 29.8, "r2SCAN+rVV10": 34.1}], "agreement": {"margin": 0.3, "all methods": {"on_each_member's_sign": {"agree": 6, "disagree": 0}, "on_each_pair's_order": {"agree": 12, "disagree": 0, "too_close_to_tell": 3}}, "PBEsol against r2SCAN": {"on_each_member's_sign": {"agree": 6, "disagree": 0}, "on_each_pair's_order": {"agree": 12, "disagree": 0, "too_close_to_tell": 3}, "mean_difference": 0.983, "mean_absolute_difference_as_percent_of_the_mean_size": 3.0, "mean_absolute_difference_in_changes_between_members_as_percent_of_their_mean_size": 22.4}, "RPBE against r2SCAN": {"on_each_member's_sign": {"agree": 6, "disagree": 0}, "on_each_pair's_order": {"agree": 13, "disagree": 0, "too_close_to_tell": 2}, "mean_difference": -3.52, "mean_absolute_difference_as_percent_of_the_mean_size": 10.9, "mean_absolute_difference_in_changes_between_members_as_percent_of_their_mean_size": 18.9}, "r2SCAN+rVV10 against r2SCAN": {"on_each_member's_sign": {"agree": 6, "disagree": 0}, "on_each_pair's_order": {"agree": 14, "disagree": 0, "too_close_to_tell": 1}, "mean_difference": 0.95, "mean_absolute_difference_as_percent_of_the_mean_size": 2.9, "mean_absolute_difference_in_changes_between_members_as_percent_of_their_mean_size": 3.9}}}, {"quantity": "Griffith's toughness at its least, in MPa√m", "methods_and_checks": ["The work of separation is the energy to part the crystal at a cut, per unit area, and so is the sum of the two new faces' energies. The rigid one moves the two sides apart with no atom relaxed, and the traction is its slope with the opening. r²SCAN relaxed a member in VASP 6.6.1 (a patched build), and any other functional is a single point on its structures, strained to its own lattice but for HSE06 and r²SCAN+rVV10. The main method missed its check against published measurements, most of them taken from abstracts or at second hand: Griffith's toughness was off by 64% (1.3 MPa√m) at the median of 12 measured planes of metallic crystals, and too low in 9, as plastic flow adds to the real one, and the order was right in 60% of the pairs whose measurements differ by over 30%. The plane of lowest toughness was one that is seen to cleave most readily in 36 of 47 crystals."], "members": [{"member": "(1 0 0)", "note": "r²SCAN gave the host's atoms at the faces moments of up to 0.82 μB, though the crystal isn't a magnet. It tends to overstate metals' magnetism. From either of two starts, a single point for PBEsol's value kept under half the moments of the state that it repeats, so it may be another magnetic state's.", "r2SCAN": 1.06}, {"member": "(0 0 1)", "r2SCAN": 1.05}, {"member": "(1 0 1)", "note": "r²SCAN gave the host's atoms at the faces moments of up to 1.08 μB, though the crystal isn't a magnet. It tends to overstate metals' magnetism. ", "r2SCAN": 1.09}, {"member": "(0 1 0)", "note": "No wider cell was searched.", "r2SCAN": 1.03}, {"member": "(1 1 0)", "note": "No wider cell was searched.", "r2SCAN": 1.02}, {"member": "(0 1 1)", "note": "No wider cell was searched. From either of two starts, a single point for PBEsol's value kept under half the moments of the state that it repeats, so it may be another magnetic state's. From either of two starts, a single point for RPBE's value kept under half the moments of the state that it repeats, so it may be another magnetic state's. r²SCAN gave the host's atoms at the faces moments of up to 0.49 μB, though the crystal isn't a magnet. It tends to overstate metals' magnetism.", "r2SCAN": 1.09}]}]}